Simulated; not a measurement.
{"formula": "CoGa2O4", "space_group": "Imma", "property": "relaxed structure and ground state", "method": {"name": "optB88-vdW", "program": "VASP 6.6.1", "in_general": "The crystal is relaxed with density functional theory in VASP, a plane-wave PAW code, using optB88-vdW, a nonlocal van der Waals functional, with spin. DFT starts from a learned potential's guess (PET-MAD or PET-OMat) where that lies near the starting structure, and from the starting structure too where the guess goes far. A few collinear magnetic orders are tried wherever a moment survives, and the relaxation keeps the starting symmetry unless such an order lowers it. All this is at 0 K, for perfectly ordered crystals, without zero-point energy, spin–orbit coupling or a Hubbard U. VASP gives the energies, forces and stresses, and our own optimiser moves the atoms and the cell, with the stress corrected for the finite cutoff.", "caveats": ["This functional's exchange is a GGA's, which makes a magnetic insulator's gap far too narrow, or closes it. In our test rev-vdW-DF2 gave NiCl₂ 1.0 eV, where HSE06 gave 4.2.", "The ground state's runs didn't search the filling of the open d or f shell, so a state of lower energy, perhaps with a gap, may have been missed.", "The real crystal is a cubic spinel with somewhat over half its Co on octahedral sites, mixed with Ga, and the rest on tetrahedral ones. This is an ordered model with all of it on octahedral sites, in Imma, whose a and b axes lie at 45° to the cube's."]}, "notes": ["This functional's exchange is a GGA's, which makes a magnetic insulator's gap far too narrow, or closes it. In our test rev-vdW-DF2 gave NiCl₂ 1.0 eV, where HSE06 gave 4.2."], "structure": {"cell": {"a": 5.758, "b": 6, "c": 8.484}, "sites": [["Co", "4c", 0.25, 0.25, 0.25], ["Ga", "4a", 0, 0, 0], ["Ga", "4e", 0, 0.25, 0.6349], ["O", "8h", 0, 0.0057, 0.2351], ["O", "8i", 0.2362, 0.25, 1.0004]], "relaxed_in": "optB88-vdW", "starting_structure": "a calculated one from the Alexandria database", "before_relaxation": {"space_group": "Imma", "cell": {"a": 5.86, "b": 6.003, "c": 8.452}, "sites": [["Co", "4c", 0.25, 0.25, 0.25], ["Ga", "4a", 0, 0, 0], ["Ga", "4e", 0, 0.25, 0.6348], ["O", "8h", 0, 0.0065, 0.2361], ["O", "8i", 0.2352, 0.25, 0.9984]]}}, "values": {"volume_Å3_per_atom": 10.47, "density_g_per_cm3": 5.95, "formation_energy_eV_per_atom": -1.688, "band_gap_eV": 0.0, "magnetic_order": "antiferromagnetic", "net_spin_moment_μB_per_formula_unit": 0.0, "largest_atomic_spin_moment_μB": 2.45}, "notes_on_the_results": {"notes": ["Relaxed CoGa₂O₄: space group Imma, 14 atoms in the primitive cell, 10.47 Å³ per atom, 5.95 g/cm³", "Neighbours: Co has 6 O (4 at 2.06 and 2 at 2.12 Å) [CoO₆ octahedron, angles 85 to 95°]. Ga1 has 6 O (2 at 2.00 and 4 at 2.02 Å) [GaO₆ octahedron, angles 84 to 96°]. Ga2 has 4 O (2 at 1.89 and 2 at 1.90 Å) [GaO₄ tetrahedron]. O1 has 2 Ga at 1.89 and 2.00 Å and 2 Co at 2.06 Å. O2 has 3 Ga (1 at 1.90 and 2 at 2.02 Å) and 1 Co at 2.12 Å. The shortest Co–Co distance is 2.88 Å, Co–Ga 2.97 Å and Ga–Ga 3.00 Å.", "Formation energy: −1.688 eV per atom, from ferromagnetic hcp Co (space group P6_3/mmc), α-Ga (space group Cmce) and O₂ molecules.", "Magnetism: antiferromagnetic, with no net moment. Spins are parallel out to 2.88 Å, and opposed in all of the Co–Co pairs at 5.20 Å and in none at 5.76 Å. The spins form alternating (001) layers, 4.2 Å apart. The moments within atomic spheres, whose radii are about 0.4 of each atom's shortest bond and so grow with it, are Co ±2.45, O1 ±0.12, O2 ±0.04 μB.", "This is the lowest state found from nine collinear starts. On the structure relaxed from parallel spins, rougher runs with fewer k-points give the states these energies in meV per Co, by the share of Co–Co pairs that are opposed: this order (none at 2.88 Å and all at 5.20 Å), −14.7; none at 2.88 Å and half at 5.20 Å, −13.0; all at 2.88 Å and none at 5.20 Å, −4.9; all at 2.88 Å and half at 5.20 Å, −1.4; parallel, 0. With each relaxed and with the full k-points, this state lies 13.8 meV per Co below parallel spins. The list leaves out further states, from +8.5 up.", "Band gap (optB88-vdW): none, or under 0.05 eV, as the valence and conduction bands touch or nearly do. The density of states at the Fermi level, averaged over about 0.1 eV, is 0.49 per eV per atom."]}, "run_times": {"this_calculation": ["The learned potential PET-OMat, first guess at the structure, which DFT may not use (14 atoms): 7 s on 4 vCPUs (AMD EPYC).", "VASP, optB88-vdW single point, 7 runs (14 atoms): from 82 s (45 k-points, spin-polarised, light settings) to 4.9 min (300 k-points, spin-polarised) on 16 vCPUs, summing to 18 min.", "VASP, optB88-vdW single point, 8 runs (28 atoms, spin-polarised): from 4.5 min (64 k-points, light settings) to 15 min (192 k-points) on 32 vCPUs, summing to 60 min.", "The learned potential PET-OMat, finite-difference Hessian to precondition DFT's relaxation, 5 runs: from 9 s (14 atoms) to 14 s (28 atoms) on 4 vCPUs (AMD EPYC), summing to 58 s.", "VASP, optB88-vdW relaxation, 3 runs (14 atoms): from 7.7 min (5×5×5 k-mesh, 5 steps) to 12 min (5×5×5 k-mesh, spin-polarised, 4 steps) on 16 vCPUs, summing to 28 min.", "VASP, optB88-vdW relaxation, 2 runs (28 atoms, spin-polarised): 27 min (72 k-points, 5 steps) and 29 min (192 k-points, 3 steps) on 32 vCPUs (AMD EPYC).", "VASP, optB88-vdW single point with band energies (28 atoms, 192 k-points, bands at 107 k-points, spin-polarised): 31 min on 32 vCPUs (AMD EPYC).", "Together these used 91 vCPU-hours."]}}